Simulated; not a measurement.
{"formula": "RbBiGeSe3", "space_group": "P2_1/m", "property": "Bader charges", "method": {"name": "r²SCAN+rVV10, with Bader's analysis of the density", "program": "our DFT code", "known_error": "In our tests on over 100 crystals, our DFT code's and VASP's mean charges of an element differed by 0.01 e in the median, and by about 0.3 e at most, in perchlorates, where our DFT code's match a calculation with all the electrons."}, "notes": ["Sites are numbered by element in the order of the structure's list, and are given only where an element's atoms differ by 0.05 e or more.", "A Bader charge is not an oxidation state: in a salt it's usually smaller, and in an alloy it also counts how the atoms share the space.", "Our own script averages the atoms' charges, and gives any maximum of the density on a bond between two like atoms of a non-metal or metalloid to those atoms.", "The values leave out spin–orbit coupling.", "The remaining notes are on the crystal's structure and ground state.", "Without spin–orbit coupling, the gap in r²SCAN+rVV10 of a compound of Pb, Bi or Po can be far wider than the real one, as it is in PbTe and Bi₂Te₃.", "With spin–orbit coupling a gap in r²SCAN+rVV10 is usually too narrow, so it needn't be nearer the real one than the gap without."], "structure": {"cell": {"a": 8.736, "b": 4.039, "c": 11.358, "beta": 110.31}, "sites": [["Rb", "2e", 0.2423, 0.25, 0.2907], ["Bi", "2e", 0.6336, 0.25, 0.1561], ["Ge", "2e", 0.1221, 0.25, 0.5547], ["Se", "2e", 0.1028, 0.25, 0.765], ["Se", "2e", 0.6195, 0.25, 0.8983], ["Se", "2e", 0.6718, 0.25, 0.4259]], "relaxed_in": "r²SCAN+rVV10", "starting_structure": "a calculated one from the Alexandria database"}, "values": {"mean_charges_e": {"Rb": 0.81, "Bi": 1.19, "Ge": 0.57, "Se": -0.85}, "charges_of_unlike_sites_e": {"Se1": -0.84, "Se2": -0.89, "Se3": -0.83}, "mean_basin_volumes_Å3": {"Rb": 28.2, "Bi": 22.9, "Ge": 19.5, "Se": 36.6}}, "ground_state": {"method": "r²SCAN+rVV10", "program": "our DFT code", "energy_above_hull_meV_per_atom": 39, "magnetic_order": "none"}, "notes_on_the_results": {"notes": ["The basins leave out 4% of the cell, where the density is under 0.001 electrons per bohr³."]}, "run_times": {"this_property": ["Our DFT code, r²SCAN+rVV10 single point with Bader charges (12 atoms, 120 k-points): 21 s on 16 vCPUs (Intel Xeon)."]}}